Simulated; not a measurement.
{"formula": "Li3Sc3ZrS8", "space_group": "R-3m", "property": "effective masses", "method": {"name": "r²SCAN without spin–orbit coupling or phonons, as the bare bands' conductivity masses, averaged over each edge's carriers at 300 K", "program": "The DFT code and BoltzTraP2 26.3.1", "known_error": "In our tests against HSE06 with spin–orbit coupling, r²SCAN's mean masses were 8% off for the electrons of 12 semiconductors and 13% off for the holes of nine, which were mostly too light."}, "notes": ["A carrier's mass is the harmonic mean over directions.", "The distance to the next band is the least at one k-point, among the states within 0.1 eV of the edge.", "Spin–orbit coupling splits a degenerate valence top, and can make the holes' density-of-states mass lighter.", "The remaining notes are on the crystal's structure and ground state.", "The gap in r²SCAN is typically 20 to 30% too narrow, by our tests."], "structure": {"cell": {"a": 7.387, "c": 18.325}, "sites": [["Li", "9d", 0.5, 0, 0.5], ["Sc", "9e", 0.5, 0, 0], ["Zr", "3a", 0, 0, 0], ["S", "6c", 0, 0, 0.2537], ["S", "18h", 0.1656, 0.8344, 0.079]], "relaxed_in": "r²SCAN", "starting_structure": "a calculated one from the Alexandria database"}, "values": {"electron_mass_mₑ": 0.75, "electron_masses_by_direction_mₑ": {"in the ab plane": 0.66, "along c": 1.1}, "electron_density_of_states_mass_mₑ": 0.85, "effective_density_of_conduction_states_at_300_K_per_cm3": 2e+19, "conduction_bottom_at": "Γ", "distance_to_the_next_conduction_band_eV": 0.04, "hole_mass_mₑ": 0.8, "hole_masses_by_direction_mₑ": {"in the ab plane": 0.7, "along c": 1.1}, "hole_density_of_states_mass_mₑ": 2.3, "effective_density_of_valence_states_at_300_K_per_cm3": 8.5e+19, "valence_top_at": "Γ", "distance_to_the_next_valence_band_eV": 0.0}, "ground_state": {"method": "r²SCAN", "program": "dft", "energy_above_hull_meV_per_atom": 5, "magnetic_order": "none"}, "notes_on_the_results": {"notes": ["Two bands meet at the valence top, to within 5 meV."]}, "run_times": {"this_property": ["r²SCAN single point with band energies (15 atoms, 3×3×3 k-mesh, bands at 32 k-points): 9 s on 4 vCPUs (AMD EPYC).", "r²SCAN single point with band energies, 5 runs (15 atoms, 3×3×3 k-mesh): from 12 s (bands at 249 k-points) to 24 s (bands at 320 k-points) on 16 vCPUs (Intel Xeon), summing to 83 s.", "BoltzTraP2, band interpolation and Boltzmann transport (15 atoms, 6 bands, 670 irreducible k-points): 19 s on 4 vCPUs (AMD EPYC).", "Together these used 24 vCPU-minutes."]}}